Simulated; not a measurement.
{"formula": "CaZn3O4", "space_group": "Amm2", "property": "relaxed structure and formation energy", "method": {"name": "r²SCAN", "program": "dft", "known_error": "On oxides and halides in our tests, it missed measured formation enthalpies by 0.07 eV per atom and volumes by 1% on average. Its competing phases and elements may have used any of our builds. Put on one zero, their energies agreed within 0.13 meV per atom in nine of ten, but about one magnetic run in fifty ended in another state."}, "notes": ["A learned potential took the relaxation's first steps, and DFT finished it. No distortion of lower symmetry was looked for, except any that an order of spins or orbitals brings, so the crystal may be unstable against one.", "The hull is built from a list of measured and predicted phases of these elements, in the same method. Most of those were relaxed by a learned potential and then loosely by DFT, which in a few left the potential's cell as it was.", "A label such as Zn1 counts that element's sites, in the structure's order.", "The formation energy is relative to fcc Ca, hcp Zn and O₂ molecules.", "The gap of an oxide of Zn, Cd, In or tetravalent Sn in r²SCAN is often half the real one."], "structure": {"cell": {"a": 3.318, "b": 7.494, "c": 8.043}, "sites": [["Ca", "2a", 0, 0, 0], ["Zn", "2a", 0, 0, 0.3939], ["Zn", "4e", 0.5, 0.202, 0.6757], ["O", "2b", 0.5, 0, 0.2429], ["O", "2b", 0.5, 0, 0.8198], ["O", "4d", 0, 0.2042, 0.5461]], "relaxed_in": "r²SCAN", "before_relaxation": {"source": "a calculated one from the Alexandria database", "space_group": "Amm2", "cell": {"a": 3.369, "b": 7.584, "c": 8.208}, "sites": [["Ca", "2a", 0, 0, 0], ["Zn", "2a", 0, 0, 0.3948], ["Zn", "4e", 0.5, 0.2003, 0.6762], ["O", "2b", 0.5, 0, 0.245], ["O", "2b", 0.5, 0, 0.823], ["O", "4d", 0, 0.205, 0.5477]]}}, "values": {"formation_energy_eV_per_atom": -1.935, "energy_above_hull_meV_per_atom": 97, "cohesive_energy_eV_per_atom": 4.17, "band_gap_eV": 1.68, "gap_is_direct": false, "least_direct_gap_eV": 1.71, "density_g_per_cm3": 4.99, "volume_Å3_per_atom": 12.5, "magnetic_order": "none", "dimensions_of_bonding": 3, "is_polar": true, "nearest_neighbours_Å": {"Zn–O": 1.91, "Ca–O": 2.2}, "neighbours": {"Ca": "6 O (2 at 2.20, 2 at 2.25 and 2 at 2.56 Å) [CaO₆ octahedron, uneven bonds, angles 81 to 98°]", "Zn1": "4 O (2 at 1.96 and 2 at 2.06 Å) [ZnO₄ tetrahedron, angles 103 to 112°]", "Zn2": "4 O (1 at 1.91, 2 at 1.96 and 1 at 2.30 Å) [ZnO₄, with angles of 97, 109, 116 and 129°]", "O1": "4 Zn (2 at 2.06 and 2 at 2.30 Å) and 2 Ca at 2.56 Å", "O2": "2 Zn at 1.91 Å (105° apart) and 2 Ca at 2.20 Å", "O3": "3 Zn at 1.96 Å and 1 Ca at 2.25 Å"}, "shortest_distances_of_other_pairs_Å": {"Zn–Zn": 3.03, "Ca–Zn": 3.12, "Ca–Ca": 3.32}, "lowest_mixture_of_other_formulas": [{"formula": "ZnO", "space_group": "P6_3mc", "share_of_atoms": 0.75, "formation_energy_eV_per_atom": -1.636, "structure_is_from": "the Materials Project"}, {"formula": "CaO", "space_group": "Fm-3m", "share_of_atoms": 0.25, "formation_energy_eV_per_atom": -3.219, "structure_is_from": "the Materials Project"}], "energy_above_that_mixture_meV_per_atom": 97}, "notes_on_the_results": {"notes": ["Through its 6 O, Ca shares edges with 2 Ca and 5 Zn, and corners with 8 Zn. Through its 4 O, Zn1 shares an edge with 1 Ca, and corners with 4 Ca and 10 Zn (Zn–O–Zn 98 to 109°). Through its 4 O, Zn2 shares edges with 2 Ca, and corners with 2 Ca and 8 Zn (Zn–O–Zn 98 to 153°).", "Another structure of this formula, one from the Materials Project in space group Cm, lies 3 meV per atom above the crystal, which counts as a tie, and its volume is about 4% larger.", "No moments survive from a start with parallel spins.", "The band gap is indirect, from a point near k = (0, 0.25, 0) to Γ. At their nearest, the two edges' k-points lie 0.21 Å⁻¹ apart. The least direct gap lies at Γ. Here k is in the reciprocal axes of the conventional cell."]}, "run_times": {"relaxation_and_ground_state": ["The learned potential PET-MAD, first guess at the structure, which DFT may not use (8 atoms): 9 s on 4 vCPUs (AMD EPYC).", "r²SCAN single point, 2 runs (8 atoms): 11 s (80 k-points, spin-polarised) and 15 s (400 k-points) on 4 vCPUs (AMD EPYC).", "r²SCAN relaxation (8 atoms, 80 k-points, 5 steps): 12 s on 4 vCPUs (AMD EPYC).", "r²SCAN single point with band energies, 2 runs (8 atoms, 90 k-points): 6 s (bands at 11 k-points) and 12 s (bands at 97 k-points) on 4 vCPUs (AMD EPYC).", "Together these used 4.3 vCPU-minutes."]}}